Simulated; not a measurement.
{"formula": "Cu3Cr8SnS16", "space_group": "R3m", "property": "electric field gradients and quadrupole couplings", "method": {"name": "r²SCAN", "program": "dft", "known_error": "In our tests on 74 crystals, none a known magnet or with a U, 83 quadrupole couplings lay typically 10% from the measured ones, but small ones can be far off, and in four salts with nearly degenerate d orbitals Fe's Mössbauer splittings were mostly 1.6 to 3 times too large."}, "notes": ["The gradients are for atoms at rest. Vzz is the tensor's principal value of largest size. A coupling is the size of eQVzz/h, for the isotope's tabulated quadrupole moment Q (Stone, IAEA, INDC(NDS)-0833, 2021). A site's number counts its element's sites in the structure's order.", "Spin–orbit coupling is left out, which can move the gradients at and beside Sn. In our tests it moved some heavy elements' by next to nothing, and Bi's in Bi₂Se₃ by over half.", "The gradients are those of the magnetic state, whose order, uneven filling of the orbitals or slight distortion can give a site a gradient or an asymmetry that the structure's symmetry forbids. Where it makes a site's atoms differ, the largest is given. An NQR line leaves out the hyperfine field of that order, which would split it.", "The remaining notes are on the crystal's structure and ground state.", "Without a U, r²SCAN can turn an insulating sulfide or selenide with moments into a metal, as r²SCAN did GaV₄S₈ in our tests, though most such metals had no gap in HSE06 either.", "r²SCAN can give a metal moments that are too large, or that the real one lacks, and can choose the wrong order."], "caution": "The crystal's structure or ground state is in some doubt; see the notes after the results.", "structure": {"cell": {"a": 7.069, "c": 34.46}, "sites": [["Cu", "3a", 0, 0, 0], ["Cu", "3a", 0, 0, 0.1247], ["Cu", "3a", 0, 0, 0.5008], ["Cr", "3a", 0, 0, 0.3168], ["Cr", "3a", 0, 0, 0.8108], ["Cr", "9b", 0.1618, 0.8382, 0.8926], ["Cr", "9b", 0.1627, 0.8373, 0.3982], ["Sn", "3a", 0, 0, 0.6256], ["S", "3a", 0, 0, 0.1909], ["S", "3a", 0, 0, 0.4349], ["S", "3a", 0, 0, 0.6955], ["S", "3a", 0, 0, 0.9323], ["S", "9b", 0.1481, 0.8519, 0.2682], ["S", "9b", 0.1572, 0.8428, 0.7697], ["S", "9b", 0.1772, 0.8228, 0.0233], ["S", "9b", 0.1774, 0.8226, 0.5208]], "relaxed_in": "r²SCAN", "starting_structure": "a guess, made by putting other elements into another crystal's structure, and relaxing or resizing it with learned potentials"}, "values": {"sites": {"Cu1": {"Vzz_1e21_V_per_m2": -0.73, "asymmetry": 0.0, "Vzz_axis": "along c (towards a neighbouring S)", "isotope": "63Cu", "quadrupole_coupling_size_MHz": 3.91, "highest_NQR_line_MHz": 1.95}, "Cu2": {"Vzz_1e21_V_per_m2": 3.19, "asymmetry": 0.0, "Vzz_axis": "along c (towards a neighbouring S)", "isotope": "63Cu", "quadrupole_coupling_size_MHz": 17.0, "highest_NQR_line_MHz": 8.49}, "Cu3": {"Vzz_1e21_V_per_m2": 1.5, "asymmetry": 0.0, "Vzz_axis": "along c (towards a neighbouring S)", "isotope": "63Cu", "quadrupole_coupling_size_MHz": 7.96, "highest_NQR_line_MHz": 3.98}, "Cr1": {"Vzz_1e21_V_per_m2": -0.98, "asymmetry": 0.0, "isotope": "53Cr", "quadrupole_coupling_size_MHz": 3.55, "highest_NQR_line_MHz": 1.77}, "Cr2": {"Vzz_1e21_V_per_m2": -0.17, "asymmetry": 0.0, "isotope": "53Cr", "quadrupole_coupling_size_MHz": 0.618, "highest_NQR_line_MHz": 0.309}, "Cr3": {"Vzz_1e21_V_per_m2": -1.62, "asymmetry": 0.48, "isotope": "53Cr", "quadrupole_coupling_size_MHz": 5.88, "highest_NQR_line_MHz": 3.05}, "Cr4": {"Vzz_1e21_V_per_m2": 1.5, "asymmetry": 0.44, "isotope": "53Cr", "quadrupole_coupling_size_MHz": 5.43, "highest_NQR_line_MHz": 2.8}, "Sn": {"Vzz_1e21_V_per_m2": -0.88, "asymmetry": 0.0}, "S1": {"Vzz_1e21_V_per_m2": 2.73, "asymmetry": 0.0, "isotope": "33S", "quadrupole_coupling_size_MHz": 4.58, "highest_NQR_line_MHz": 2.29}, "S2": {"Vzz_1e21_V_per_m2": 1.31, "asymmetry": 0.0, "isotope": "33S", "quadrupole_coupling_size_MHz": 2.19, "highest_NQR_line_MHz": 1.1}, "S3": {"Vzz_1e21_V_per_m2": 13.3, "asymmetry": 0.0, "isotope": "33S", "quadrupole_coupling_size_MHz": 22.3, "highest_NQR_line_MHz": 11.2}, "S4": {"Vzz_1e21_V_per_m2": 2.04, "asymmetry": 0.0, "isotope": "33S", "quadrupole_coupling_size_MHz": 3.42, "highest_NQR_line_MHz": 1.71}, "S5": {"Vzz_1e21_V_per_m2": 12.5, "asymmetry": 0.07, "isotope": "33S", "quadrupole_coupling_size_MHz": 21.0, "highest_NQR_line_MHz": 10.5}, "S6": {"Vzz_1e21_V_per_m2": 1.08, "asymmetry": 0.38, "isotope": "33S", "quadrupole_coupling_size_MHz": 1.81, "highest_NQR_line_MHz": 0.926}, "S7": {"Vzz_1e21_V_per_m2": 1.59, "asymmetry": 0.48, "isotope": "33S", "quadrupole_coupling_size_MHz": 2.66, "highest_NQR_line_MHz": 1.38}, "S8": {"Vzz_1e21_V_per_m2": 0.91, "asymmetry": 0.6, "isotope": "33S", "quadrupole_coupling_size_MHz": 1.53, "highest_NQR_line_MHz": 0.811}}}, "ground_state": {"method": "r²SCAN", "program": "dft", "energy_above_hull_meV_per_atom": 0, "magnetic_order": "ferromagnetic", "kind_of_order_is_decided_in_this_method": false}, "notes_on_the_results": {"notes": ["By Löwdin's projections, Cu1's d orbitals hold 9.74 electrons, and dxy + dx²−y² − (dxz + dyz)/2 − dz² is −0.02, with z along the axis of Vzz; Cu2's d orbitals hold 9.68 electrons, and dxy + dx²−y² − (dxz + dyz)/2 − dz² is +0.06, with z along the axis of Vzz; Cu3's d orbitals hold 9.71 electrons, and dxy + dx²−y² − (dxz + dyz)/2 − dz² is +0.03, with z along the axis of Vzz. These counts move charge from anions to cations, so they compare only between sites with like neighbours, and to about 0.03 electron. A positive imbalance makes Vzz more positive, but uneven p orbitals, which aren't counted, often outweigh it.", "At Cr1, Cr2, Cr3, Cr4, Sn, S1, S2, S3, S4, S5, S6, S7 and S8, a coarser mesh of k-points may change the gradient by up to a quarter, or by 0.04 × 10²¹ V/m² where it is small.", "The remaining notes are on the crystal's structure and ground state.", "The magnetic order is undecided, since the lowest states are too close to rank with confidence."]}, "run_times": {"this_property": ["r²SCAN single point with electric field gradients, 2 runs (28 atoms, spin-polarised): 85 s (108 k-points) and 3.0 min (242 k-points) on 16 vCPUs (AMD EPYC).", "r²SCAN single point (28 atoms, 196 k-points, spin-polarised): 3.0 min on 16 vCPUs (AMD EPYC).", "Together these used 2.0 vCPU-hours."]}}